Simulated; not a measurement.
{"step": "Ir(C2H4)2(acac)* → Ir(CH3C(O)CC(CH3)O)(C2H4)2* + H*", "covered_by": "B*, 37 in the cell, or 23.0 a nm²", "abbreviations": {"acac": "acetylacetonate, C5H7O2"}, "face": "Ir(111)", "about": "Part of a network of reactions for the thermal atomic layer deposition of Ir on itself. The slab was cut from the crystal at rev-vdW-DF2's lattice (a = 3.859 Å), and is 11.1 Å thick, with its lowest 67% of atoms held. In rev-vdW-DF2's tests of this slab with Cl, CO and an adatom, a finer k-mesh than the energies' moved an energy of adsorption by up to 0.02 eV (1.0%), a wider cell (where the site was the same) by 0.05 eV (2.3%), and more held layers by 0.06 eV (2.9%), where the percentages are of those energies' mean size.", "method": "Plane-wave PAW DFT in our DFT code. rev-vdW-DF2 made the structures and vibrations, from starts that learned potentials proposed, and r²SCAN+rVV10, optB88-vdW and RPBE are single points on those structures. optB88-vdW is close kin to rev-vdW-DF2, so their agreement shows little. RPBE has no dispersion, so it binds large fragments too weakly, to the slab and to each other. A star marks what is adsorbed. Energies are electronic, with no zero-point energy unless they say so. PET-MAD ran with D3 dispersion. The slab is Ir150, with its lowest 100 atoms held, in a cell of 1.61 nm² by 30 Å, with a dipole correction. Its k-mesh is 2×2 shifted for structures and 3×3 shifted for energies, which are extrapolated from a Gaussian smearing of 0.2 eV. Each energy had a search for lower electronic states. rev-vdW-DF2's also tested for a magnet, and the other methods have spin only where it found one. In a bond or a structure the slab's atoms are marked (s) and the layer's (l), and z is from the slab's highest atom under the layer alone. Atoms count as bonded within 1.22 times the sum of their covalent radii plus 0.1 Å, and hollows of different stacking aren't told apart. Wavenumbers are with the slab held still, so by the reduced mass the stretch of a bond to one of its atoms is too low, by up to about half where that atom is much the lighter. The layer is held still too, so the stretch of a heavy atom's bond to one of its light atoms can be several times too low. The layer serves as the surface. Its atoms stay near their places in the lowest arrangement found in which all touch the slab, and none of the slab's moves by over about 1.8 Å. Each energy is taken against that layer alone. Whatever the equation names is added to the whole layer. Whether such a layer would form, or last at a process's temperature, isn't tested here. Each reactant and product is at its lowest found, in a cell of its own with the whole layer.", "the_layer_alone_in_rev-vdW-DF2": {"copies_by_their_bonds": {"B to 2 Ir": 13, "B to 3 Ir": 13, "B to 1 Ir": 10, "no bond to the slab": 1}, "contacts_of_bonding_length_between_copies": {"B–B": 57}}, "search": "The learned potential PET-MAD began 18 scans and 40 guesses with the bonds half made, and refined the lowest. DFT tried 1 of its lowest paths, and a lower one may exist. Moves between sites are taken to be faster than the step.", "known_errors": ["Against 15 barriers of small molecules on Ru, Rh, Ir and NiAl, derived from measurements (three are those of functionals that match molecular beams, one of them RPBE), the mean absolute error was 0.41 eV (46% of the mean size) in rev-vdW-DF2, 0.50 (55%) in r²SCAN+rVV10, 0.35 (39%) in optB88-vdW and 0.16 (18%) in RPBE. On average rev-vdW-DF2 put the 7 from the gas 0.56 eV (77%) too low, the 5 splittings on the surface 0.29 eV (31%) too low and the 3 recombinations 0.28 eV (22%) too high. In rev-vdW-DF2, 29 differences between them of over 0.2 eV (0.87 on average) were 58% off, and 86% had the right sign. So rev-vdW-DF2 missed our pass mark (0.2 eV and 25%, with differences under 50% off and 85% right in sign). RPBE met it. Trends between faces are barely tested. No measured case had a halogen, a precursor or a large ligand, or was on Mo or a silicide.", "In all 26 whole reactions that were checked against tabulated enthalpies (of metal halides, carbonyls and RuO₄), all four methods put the way from the gaseous precursor to the film too far uphill, by a mean 1.6 to 1.9 eV a molecule (47% to 57% of the mean size). Their spread doesn't show this error, and how it's shared among the steps is unknown.", "That check is of clean faces. Among spectators only two values were checked, water's binding among O on Ru and CO's barrier to burning among O on Rh (with 0.44 of a layer, against the measured 0.5), and the mean absolute error was 0.18 eV (20% of the mean size) in rev-vdW-DF2, 0.33 (37%) in r²SCAN+rVV10, 0.18 (21%) in optB88-vdW and 0.27 (30%) in RPBE. These are too few for a pass.", "A lower arrangement may exist. A fragment that is no step's reactant has seldom had such a start.", "Of 161 random states and tops on covered faces, a search twice as long from another seed found one lower by over 0.1 eV for 29 (18%), by 1.12 eV at most, and only a higher one for 25. It found one for 1 of the 2 that had none.", "In 14 random cases with no spin in the narrower cells, VASP's r²SCAN+rVV10 gave the saddles' heights over their two ends within 0.008 eV of this program's on average (1.0% of their mean size), and 0.04 eV at worst."], "outcome": "On the lowest proposed path DFT couldn't converge this step's saddle, so the barrier is only an estimate, which may be too high or too low. The top is no stationary point: DFT relaxed it with its reacting coordinates held where PET-MAD's path was highest, and with springs on any other bond within the adsorbate that was about to part. ", "in_rev-vdW-DF2": {"apart": {"Ir(C2H4)2(acac)*": "Ir to 2 B; C to 1 B"}, "at_the_top": {"bonds_to_the_slab_Å": {"Ir1–B(l)": [2.02, 2.24], "C18–B(l)": [1.63], "O19–B(l)": [1.44], "C20–B(l)": [1.61, 1.76], "H21–B(l)": [1.26]}, "own_bonds_Å": {"Ir1–C2": 2.15, "Ir1–C5": 2.13, "C2–C5": 1.41, "Ir1–C8": 2.21, "Ir1–C11": 2.27, "C8–C11": 1.4, "C14–C18": 1.52, "Ir1–O19": 2.17, "C18–O19": 1.52, "C18–C20": 1.55, "C20–C22": 1.48, "C22–C23": 1.5, "Ir1–O27": 2.22, "C22–O27": 1.25}, "bader_charge_e": -1.9, "bader_charges_e": {"Ir1": 0.48, "C2": -0.07, "C5": -0.08, "C8": -0.08, "C11": -0.12, "C14": 0.01, "C18": -0.15, "O19": -1.22, "C20": -0.8, "C22": 0.85, "C23": -0.01, "O27": -1.1}, "work_function_eV": {"the_layer_alone": 5.33, "with_it": 4.11}, "wavenumbers_cm-1": "825i 77 93 99 106 113 148 161 165 174 180 218 225 235 241 273 290 312 337 351 392 435 437 443 503 508 525 595 668 683 692 720 761 804 810 818 827 879 914 924 944 948 990 994 998 1004 1014 1034 1100 1141 1189 1196 1232 1236 1239 1333 1354 1375 1397 1407 1421 1433 1455 1469 1495 1540 2178 2915 2937 2984 2997 3025 3027 3028 3033 3046 3072 3103 3115 3125 3178", "structure_Å": "Ir1 0.00 0.00 3.40; C2 -1.15 -1.79 3.72; H3 -2.21 -1.53 3.80; H4 -0.92 -2.59 3.01; C5 -0.27 -1.59 4.80; H6 0.62 -2.21 4.90; H7 -0.67 -1.16 5.73; C8 2.04 0.02 4.24; H9 2.68 0.55 3.53; H10 2.35 -1.00 4.46; C11 1.26 0.77 5.13; H12 1.32 1.85 5.09; H13 0.91 0.35 6.08; C14 -0.06 3.67 4.25; H15 1.01 3.89 4.34; H16 -0.59 4.63 4.34; H17 -0.38 3.02 5.08; C18 -0.37 3.11 2.87; O19 0.52 1.93 2.54; C20 -1.83 2.59 2.75; H21 -2.38 3.95 2.93; C22 -2.40 1.82 3.88; C23 -3.79 2.05 4.40; H24 -4.04 3.12 4.46; H25 -3.89 1.56 5.37; H26 -4.52 1.62 3.70; O27 -1.72 0.93 4.44; B(l) -0.77 -0.37 1.32; B(l) 0.83 -1.04 1.87; B(l) 0.06 4.18 1.72; B(l) 0.56 1.83 1.10; B(l) -3.01 3.59 1.90; B(l) -2.20 2.06 1.27"}}, "notes": ["The two faces' tops are bound in unlike ways, so their difference includes a change of path.", "Where a top lies below the reactants or the products, the barrier is only the rise to the higher of those."], "notes_on_the_results": {"doubts": ["The top moves an atom of the slab or the layer by 1.67 Å, so it doesn't simply lie on the face as that was cut."]}, "run_times": ["a search for a fragment's layers with the learned potential PET-MAD (188 atoms): 7,810 s on 16 vCPUs (Intel Xeon).", "anneals by molecular dynamics, and relaxations with a learned potential, and not DFT (187 atoms): 65 s on one shared H100.", "relaxations with a learned potential, and not DFT (187 atoms): 2 s on one shared H100.", "rev-vdW-DF2 relaxation of a slab in our DFT code, 5 runs (187 atoms): 374 to 954 s each on 16 vCPUs (AMD EPYC, Intel Xeon).", "a run of our DFT code that needed more memory, 2 runs (187 atoms): 269 to 346 s each on 16 vCPUs (AMD EPYC).", "rev-vdW-DF2 single point on a slab in our DFT code, with a search for lower electronic states, 3 runs (187 to 214 atoms): 1,032 to 3,195 s each on 32 vCPUs (AMD EPYC, Intel Xeon).", "a search for a fragment's poses with the learned potential PET-MAD (214 atoms): 4,104 s on 16 vCPUs (AMD EPYC).", "a search for a step's saddles with the learned potential PET-MAD (214 atoms): 4,812 s on 16 vCPUs (AMD EPYC).", "rev-vdW-DF2 search for a saddle and its ends in our DFT code, with the learned potential PET-MAD choosing the steps (214 atoms): 3,748 s on 16 vCPUs (AMD EPYC).", "r²SCAN+rVV10 single point on a slab in our DFT code, with a search for lower electronic states (187 atoms): 2,041 s on 16 vCPUs (Intel Xeon).", "optB88-vdW single point on a slab in our DFT code, with a search for lower electronic states (187 atoms): 286 s on 16 vCPUs (Intel Xeon).", "RPBE single point on a slab in our DFT code, with a search for lower electronic states (187 atoms): 291 s on 16 vCPUs (AMD EPYC).", "rev-vdW-DF2 single point on a slab in our DFT code, with a search for lower electronic states (187 atoms): 121 s on 16 vCPUs (AMD EPYC).", "r²SCAN+rVV10 single point on a slab in our DFT code, with a search for lower electronic states (214 atoms): 487 s on 32 vCPUs (AMD EPYC).", "optB88-vdW single point on a slab in our DFT code, with a search for lower electronic states (214 atoms): 140 s on 32 vCPUs (AMD EPYC).", "RPBE single point on a slab in our DFT code, with a search for lower electronic states (214 atoms): 145 s on 32 vCPUs (AMD EPYC).", "rev-vdW-DF2 force constants of an adsorbate by finite differences in our DFT code, 5 runs (214 atoms): 1,567 to 2,514 s each on 16 vCPUs (AMD EPYC)."]}